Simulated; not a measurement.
{"formula": "GeAs2Se4", "space_group": "R-3m", "property": "phonon spectrum", "method": {"name": "harmonic phonons by finite displacements in r²SCAN+rVV10", "program": "Our DFT code for the forces and phonopy 4.13 for the interpolation, with our own scripts for the force constants and sums", "known_error": "In our tests of r²SCAN, 11 of 136 crystals with a measured structure had an imaginary mode, and in 7 crystals whose lowest mode was at 20i to 73i cm⁻¹, VASP's lay within 9 cm⁻¹ of it."}, "notes": ["The force constants are from frozen waves at 8 distinct wavevectors, on a superlattice that is at least 15 Å across.", "The LO–TO splitting is from Born charges and ε∞ found by perturbation theory in our DFT code with r²SCAN.", "The zone's boundary is listed only where a wave doubles the cell.", "The dispersion's lines are in the reciprocal axes of the conventional cell, and run from Γ up to the wave that doubles the primitive cell. A point with * is interpolated, which is least sure for the lowest branches, and can make a real mode imaginary. At ζ = 0 the longitudinal modes have their shift for that direction.", "A negative frequency is an imaginary one.", "Wavevectors q are in the reciprocal axes of the conventional cell."], "caution": "Some of these results are doubtful; see the notes after them.", "structure": {"cell": {"a": 3.82, "c": 37.696}, "sites": [["Ge", "3a", 0, 0, 0], ["As", "6c", 0, 0, 0.4239], ["Se", "6c", 0, 0, 0.1282], ["Se", "6c", 0, 0, 0.2896]], "relaxed_in": "r²SCAN+rVV10", "starting_structure": "a calculated one, made by putting other elements into a structure from the Materials Project or the Crystallography Open Database and relaxing it with the learned potential PET-OMat"}, "values": {"has_imaginary_modes": true, "most_imaginary_frequency_cm-1": -67, "most_imaginary_at": "Γ", "highest_frequency_cm-1": 242, "optical_frequencies_at_gamma_cm-1": [-67, -67, 39, 39, 75, 83, 83, 121, 121, 122, 145, 145, 146, 146, 164, 168, 233, 242], "frequencies_at_zone_boundary_cm-1": {"q = (0, 1/2, 1)": [-57, -24, 58, 65, 84, 86, 89, 92, 101, 108, 113, 116, 121, 135, 137, 144, 148, 152, 160, 206, 214], "q = (1/2, 0, 1/2)": [-55, -44, 66, 71, 80, 88, 90, 94, 99, 107, 111, 116, 120, 133, 136, 145, 148, 152, 160, 208, 213], "q = (0, 0, 3/2)": [-39, -39, 28, 28, 28, 37, 37, 65, 83, 83, 110, 110, 128, 144, 144, 148, 148, 164, 195, 236, 241]}, "dispersion_cm-1": {"(ζ, 0, 0)": {"ζ = 0": [-67, 0, 0, 0, 39, 39, 75, 83, 83, 121, 121, 122, 145, 145, 145, 146, 164, 168, 191, 233, 242], "ζ = 3/8*": [-39, -9, 55, 60, 72, 78, 88, 90, 91, 97, 104, 115, 123, 135, 136, 146, 149, 157, 166, 206, 215], "ζ = 3/4": [-21, 15, 45, 48, 58, 64, 81, 86, 90, 96, 100, 117, 118, 136, 139, 144, 153, 178, 192, 206, 215], "ζ = 9/8*": [-9, 33, 43, 50, 59, 61, 66, 83, 88, 96, 101, 118, 124, 139, 144, 146, 162, 171, 207, 226, 227], "ζ = 3/2": [-57, -24, 58, 65, 84, 86, 89, 92, 101, 108, 113, 116, 121, 135, 137, 144, 148, 152, 160, 206, 214]}, "(ζ, ζ, 0)": {"ζ = 0": [-67, 0, 0, 0, 39, 39, 75, 83, 83, 121, 121, 122, 145, 145, 145, 146, 164, 168, 191, 233, 242], "ζ = 1/6*": [15, 43, 51, 61, 63, 71, 80, 94, 97, 100, 103, 110, 119, 123, 137, 141, 152, 180, 191, 195, 203], "ζ = 1/4": [-35, 28, 50, 65, 77, 88, 93, 105, 105, 106, 113, 115, 124, 136, 147, 148, 151, 165, 174, 186, 190], "ζ = 1/3*": [-32, -30, 50, 64, 65, 93, 101, 108, 111, 114, 115, 123, 126, 128, 150, 156, 158, 174, 175, 180, 183], "ζ = 1/2": [-57, -24, 58, 65, 84, 86, 89, 92, 101, 108, 113, 116, 121, 135, 137, 144, 148, 152, 160, 206, 214]}, "(0, 0, ζ)": {"ζ = 0": [-67, -67, 0, 0, 0, 39, 39, 75, 83, 83, 121, 121, 126, 145, 145, 146, 146, 164, 193, 235, 242], "ζ = 3/8*": [-64, -64, 7, 7, 10, 39, 39, 73, 83, 83, 120, 120, 126, 145, 145, 147, 147, 164, 193, 235, 242], "ζ = 3/4*": [-55, -55, 15, 15, 18, 38, 38, 70, 83, 83, 116, 116, 127, 144, 144, 148, 148, 164, 194, 235, 241], "ζ = 9/8*": [-44, -44, 24, 24, 25, 38, 38, 67, 83, 83, 112, 112, 128, 144, 144, 148, 148, 164, 195, 235, 241], "ζ = 3/2": [-39, -39, 28, 28, 28, 37, 37, 65, 83, 83, 110, 110, 128, 144, 144, 148, 148, 164, 195, 236, 241]}}, "density_of_states": {"bin_width_cm-1": 20, "percent_of_modes": [1, 4, 7, 9, 17, 15, 12, 14, 5, 6, 6, 1, 0], "percent_imaginary": 4.6}, "mean_frequency_cm-1": null, "zero_point_energy_meV_per_atom": null, "vibrational_entropy_J_per_K_mol_atoms": null, "isochoric_heat_capacity_J_per_K_mol_atoms": null}, "ground_state": {"method": "r²SCAN+rVV10", "program": "our DFT code", "energy_above_hull_meV_per_atom": 73, "magnetic_order": "none"}, "notes_on_the_results": {"notes": ["There are imaginary modes at 8 of the 8 wavevectors that were calculated. The lowest calculated mode is 67i cm⁻¹ at Γ. It has 45% of its kinetic energy on As, 41% on Se and 13% on Ge, and moves the atoms mostly perpendicular to c. As moves furthest. So the crystal would distort at 0 K, unless zero-point motion prevents it. Heat can make such a structure stable, which harmonic phonons can't show.", "The optical frequencies at Γ are without the shift of the longitudinal modes, which takes none above the highest.", "The sums over the modes don't count as values, since they need every mode to be real. With every imaginary mode, which is 4.6% of all, taken as a real one of the same size, the sums over the zone give a mean frequency of 112 cm⁻¹, a zero-point energy of 20.9 meV per atom, and at 298 K an entropy of 44.1 and a heat capacity of 24.2 J/(K·mol of atoms).", "The remaining notes are on the crystal's structure and ground state.", "At its size, the gap in r²SCAN+rVV10 is typically 20 to 40% too narrow, by our tests, and can be under half the real one."]}, "run_times": {"this_property": ["Our DFT code, r²SCAN+rVV10 single point (7 atoms, 512 k-points): 19 s on 4 vCPUs (AMD EPYC).", "Our DFT code, r²SCAN+rVV10 single point, 12 runs: from 16 s (7 atoms, 512 k-points) to 49 s (14 atoms, 256 k-points) on 16 vCPUs (AMD EPYC), summing to 5.6 min.", "Our DFT code, r²SCAN+rVV10 single point, 42 runs: from 31 s (14 atoms, 256 k-points) to 88 s (28 atoms, 128 k-points) on 16 vCPUs (AMD EPYC), summing to 43 min.", "Our DFT code, r²SCAN DFPT permittivity and Born charges with their ground state (7 atoms, 256 k-points, 1,352-point k-mesh for the density and further k-points of its own for the field's response): 2.9 min on 4 vCPUs (AMD EPYC 9R45).", "phonopy, phonon spectrum and thermal properties from given force constants (7 atoms): 2 s on 4 vCPUs (AMD EPYC).", "phonopy, phonon density of states from given force constants (7 atoms): 2 s on 4 vCPUs (AMD EPYC).", "phonopy, phonon dispersion from given force constants (7 atoms): 1 s on 4 vCPUs (AMD EPYC).", "Together these used 13 vCPU-hours."]}}